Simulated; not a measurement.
{"formula": "MgTi2Pd3", "space_group": "P4/mmm", "property": "Bader charges", "method": {"name": "r²SCAN, with Bader's analysis of the density", "program": "our DFT code", "known_error": "In our tests on over 100 crystals, our DFT code's and VASP's mean charges of an element differed by 0.01 e in the median, and by about 0.3 e at most, in perchlorates, where our DFT code's match a calculation with all the electrons."}, "notes": ["Sites are numbered by element in the order of the structure's list, and are given only where an element's atoms differ by 0.05 e or more.", "A Bader charge is not an oxidation state: in a salt it's usually smaller, and in an alloy it also counts how the atoms share the space.", "Our own script averages the atoms' charges, and gives any maximum of the density on a bond between two like atoms of a non-metal or metalloid to those atoms.", "Electrons between the atoms, as in an electride, count as an atom's unless the density has a maximum there.", "The remaining notes are on the crystal's structure and ground state.", "r²SCAN can give a metal moments that are too large, or that the real one lacks, and can choose the wrong order."], "caution": "The crystal's structure or ground state is in some doubt; see the notes after the results.", "structure": {"cell": {"a": 2.896, "c": 11.119}, "sites": [["Mg", "1a", 0, 0, 0], ["Ti", "2g", 0, 0, 0.3311], ["Pd", "1d", 0.5, 0.5, 0.5], ["Pd", "2h", 0.5, 0.5, 0.1672]], "relaxed_in": "r²SCAN", "starting_structure": "a calculated one from the Alexandria database"}, "values": {"mean_charges_e": {"Mg": 1.56, "Ti": 1.31, "Pd": -1.4}, "charges_of_unlike_sites_e": {"Pd1": -1.28, "Pd2": -1.45}, "mean_basin_volumes_Å3": {"Mg": 5.6, "Ti": 10.7, "Pd": 22.1}}, "ground_state": {"method": "r²SCAN", "program": "our DFT code", "energy_above_hull_meV_per_atom": 12, "magnetic_order": "antiferromagnetic", "kind_of_order_is_decided_in_this_method": false}, "notes_on_the_results": {"notes": ["The remaining notes are on the crystal's structure and ground state.", "The magnetic order is undecided, since the lowest states are too close to rank with confidence."]}, "run_times": {"this_property": ["Our DFT code, r²SCAN single point with Bader charges (12 atoms, 576 k-points, spin-polarised): 24 s on 16 vCPUs (Intel Xeon)."]}}